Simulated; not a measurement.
{"formula": "CH5FO4PSc", "space_group": "P2_12_12_1", "property": "dielectric response", "method": {"name": "r²SCAN perturbation theory for the field, and r²SCAN+rVV10 finite displacements for the vibrations, at 0 K", "program": "dft", "known_error": "In our tests against measurements, in r²SCAN, electronic permittivities under 5, in transition metals' compounds, were typically 10% off (4 crystals), and static ones under 20 were 4% off (85, mostly measured at room temperature), but no tested crystal was molecular or hydrogen-bonded."}, "notes": ["Harmonic stretches of bonds to H lie several per cent above the real ones.", "Any group that turns in the real crystal, and would add to the static permittivity, is held here in one orientation.", "The indices and the reflectance, at normal incidence, hold well below the gap and above the vibrations, and the polarisability is by Clausius and Mossotti's relation. A single permittivity is a mean over directions, and the single index and the reflectance follow from the mean electronic permittivity. The principal indices are listed lowest first, and the birefringence is their spread.", "Tensors have x along a and y in the plane of a and b, and a Born tensor is that of the atom at its site's listed position, with a row for each direction of the field. An element's sites are numbered in the structure's order.", "The listed frequencies are harmonic, at Γ and transverse, with each degenerate set given once. Stability away from Γ wasn't calculated.", "The static permittivity is for a cell that keeps its shape, so it leaves out any part from a piezoelectric strain.", "The remaining notes are on the crystal's structure and ground state.", "The gap in r²SCAN+rVV10 is typically 20 to 30% too narrow, by our tests."], "values": {"static_permittivity": 6.41, "electronic_permittivity": 2.62, "ionic_permittivity": 3.79, "refractive_index": 1.62, "principal_refractive_indices": [1.612, 1.62, 1.627], "birefringence": 0.014, "reflectance_below_the_gap": 0.056, "electronic_polarisability_Å3_per_formula_unit": 10.7, "static_permittivity_tensor": [[7.53, 0, 0], [0, 5.98, 0], [0, 0, 5.72]], "electronic_permittivity_tensor": [[2.6, 0, 0], [0, 2.65, 0], [0, 0, 2.63]], "born_charges_e": [{"site": "Sc", "mean": 3.91, "tensor": [[3.81, 0.53, -0.21], [0.26, 3.97, -0.15], [-0.39, 0.06, 3.96]]}, {"site": "H1", "mean": 0.52, "tensor": [[0.73, 0.1, 0.12], [0.14, 0.42, -0.01], [0.18, 0.04, 0.43]]}, {"site": "H2", "mean": 0.08, "tensor": [[0.06, -0.07, 0.01], [-0.01, 0.06, 0.06], [-0.02, 0.03, 0.13]]}, {"site": "H3", "mean": 0.1, "tensor": [[0.12, 0.01, 0.01], [0, 0.11, -0.03], [-0.01, 0.04, 0.07]]}, {"site": "H4", "mean": 0.07, "tensor": [[0, 0.07, -0.03], [0.03, 0.08, -0.02], [-0.06, 0.01, 0.13]]}, {"site": "H5", "mean": 0.66, "tensor": [[0.99, -0.23, -0.35], [-0.3, 0.46, 0.08], [-0.39, 0.06, 0.54]]}, {"site": "C", "mean": -0.5, "tensor": [[-0.37, 0.06, -0.04], [0.07, -0.6, 0.1], [-0.08, 0.08, -0.52]]}, {"site": "P", "mean": 3.39, "tensor": [[3.49, 0.09, -0.21], [-0.01, 3.28, 0.67], [0.26, 0.56, 3.39]]}, {"site": "O1", "mean": -1.94, "tensor": [[-2.22, -0.74, 0.43], [-0.67, -2.09, 0.74], [0.3, 0.63, -1.51]]}, {"site": "O2", "mean": -1.9, "tensor": [[-1.12, 0.06, 0], [0.08, -1.68, -0.99], [-0.02, -0.92, -2.9]]}, {"site": "O3", "mean": -1.18, "tensor": [[-1.21, 0.11, 0.2], [0.07, -1.06, -0.26], [0.15, -0.3, -1.26]]}, {"site": "O4", "mean": -1.91, "tensor": [[-2.04, -0.93, 0.27], [-0.79, -2.16, 0.55], [0.38, 0.63, -1.55]]}, {"site": "F", "mean": -1.31, "tensor": [[-2.24, -0.06, 0.06], [0.11, -0.79, -0.06], [-0.17, -0.07, -0.91]]}], "infrared_active_frequencies_cm-1": [83, 85, 100, 100, 107, 115, 117, 122, 124, 126, 137, 141, 146, 148, 152, 170, 174, 176, 178, 181, 184, 193, 199, 206, 216, 218, 242, 258, 266, 281, 286, 286, 289, 301, 309, 313, 321, 325, 332, 336, 372, 381, 388, 400, 411, 413, 432, 446, 467, 468, 483, 485, 486, 499, 502, 507, 512, 524, 533, 534, 546, 555, 561, 645, 660, 666, 688, 688, 692, 792, 795, 804, 889, 890, 895, 902, 903, 909, 1005, 1007, 1022, 1030, 1038, 1054, 1099, 1108, 1149, 1323, 1328, 1329, 1436, 1437, 1448, 1449, 1449, 1465, 1648, 1652, 1653, 3031, 3031, 3032, 3122, 3122, 3122, 3128, 3129, 3129, 3362, 3375, 3378, 3648, 3652, 3653], "permittivity_that_each_adds": [0.29, 0.01, 0.0, 0.02, 0.01, 0.0, 0.02, 0.1, 0.0, 0.0, 0.01, 0.37, 0.0, 0.03, 0.09, 0.0, 0.06, 0.02, 0.0, 0.0, 0.01, 0.02, 0.11, 0.16, 0.0, 0.12, 0.0, 0.05, 0.03, 0.01, 0.13, 0.0, 0.01, 0.01, 0.01, 0.14, 0.02, 0.04, 0.06, 0.07, 0.01, 0.16, 0.04, 0.29, 0.0, 0.1, 0.03, 0.03, 0.29, 0.04, 0.01, 0.01, 0.09, 0.0, 0.08, 0.03, 0.01, 0.0, 0.0, 0.0, 0.01, 0.0, 0.01, 0.03, 0.04, 0.0, 0.0, 0.04, 0.0, 0.01, 0.01, 0.0, 0.0, 0.0, 0.0, 0.0, 0.0, 0.0, 0.0, 0.07, 0.12, 0.0, 0.0, 0.03, 0.07, 0.02, 0.0, 0.0, 0.0, 0.0, 0.0, 0.0, 0.0, 0.0, 0.0, 0.0, 0.0, 0.0, 0.0, 0.0, 0.0, 0.0, 0.0, 0.0, 0.0, 0.0, 0.0, 0.0, 0.0, 0.0, 0.01, 0.0, 0.01, 0.0], "other_optical_frequencies_cm-1": [62, 70, 91, 106, 127, 158, 171, 191, 198, 210, 257, 268, 290, 292, 328, 347, 412, 459, 472, 487, 522, 541, 647, 681, 785, 896, 906, 1020, 1022, 1068, 1323, 1447, 1463, 1645, 3031, 3122, 3128, 3361, 3648], "highest_polar_longitudinal_frequency_cm-1": 3665}, "structure": {"cell": {"a": 7.41, "b": 8.061, "c": 8.557}, "sites": [["Sc", "4a", 0.1358, 0.2427, 0.482], ["H", "4a", 0.0311, 0.0176, 0.2425], ["H", "4a", 0.0548, 0.1864, 0.9329], ["H", "4a", 0.1823, 0.3161, 0.0606], ["H", "4a", 0.2131, 0.7789, 0.3965], ["H", "4a", 0.2413, 0.0343, 0.2175], ["C", "4a", 0.1628, 0.2782, 0.9393], ["P", "4a", 0.1098, 0.4554, 0.8235], ["O", "4a", 0.0631, 0.0356, 0.611], ["O", "4a", 0.0733, 0.4036, 0.6549], ["O", "4a", 0.1383, 0.0752, 0.2789], ["O", "4a", 0.2293, 0.4243, 0.3329], ["F", "4a", 0.121, 0.7819, 0.0873]], "relaxed_in": "r²SCAN+rVV10", "starting_structure": "a measured one from the Crystallography Open Database"}, "ground_state": {"method": "r²SCAN+rVV10", "program": "dft", "energy_above_hull_meV_per_atom": 32, "magnetic_order": "none"}, "notes_on_the_results": {"notes": ["Of the 3.79 that the ions add to the mean permittivity, 0.37 comes from the vibration at 141 cm⁻¹ (kinetic energy 66% O and 11% C). The lowest vibration that adds 0.1 or more is at 83 cm⁻¹ (44% O, 26% C, 13% H and 11% Sc), and adds 0.29. The polar vibrations' mean frequency, weighted by what each adds and taken over inverse squares, is 190 cm⁻¹.", "The lowest optical vibration's kinetic energy is 28% O, 20% C, 18% P, 14% F and 13% Sc, and the highest one's 94% H."]}, "run_times": {"this_property": ["r²SCAN+rVV10 finite-difference Γ-point phonons with their ground state (52 atoms, 3×3×3 k-mesh): 17 min on 16 vCPUs (Intel Xeon).", "r²SCAN DFPT permittivity and Born charges with their ground state (52 atoms, 3×3×3 k-mesh, further k-points of its own for the field's response): 43 s on 16 vCPUs (Intel Xeon).", "Together these used 4.7 vCPU-hours."]}}